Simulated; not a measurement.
{"formula": "NaTaVO5", "space_group": "C2/c", "property": "effective masses", "method": {"name": "r²SCAN+U without spin–orbit coupling or phonons, as the bare bands' conductivity masses, averaged over each edge's carriers at 300 K", "program": "The DFT code and BoltzTraP2 26.3.1"}, "notes": ["A carrier's mass is the harmonic mean over directions.", "The distance to the next band is the least at one k-point, among the states within 0.1 eV of the edge.", "The moments are held in their order, which a real crystal may have lost at 300 K. Another order, even of nearly the same energy, can halve or double a heavy mass.", "Values are capped at 50 mₑ. A heavier mass is only rough, and the interpolation's noise can make it far too light.", "These masses can depend strongly on the U, and with the same U two codes differed by a quarter in one of our tests. Real carriers in such a crystal may hop as small polarons, which are left out.", "Coordinates of k are in the reciprocal axes of the conventional cell.", "The remaining notes are on the crystal's structure and ground state.", "r²SCAN+U can choose the wrong magnetic order, or give one to a crystal that really has none.", "A U can give moments to a compound with one d electron that really has none, as it does the metal SrVO₃, and VO₂, whose ions really pair."], "caution": "Some of these results are doubtful; see the notes after them.", "values": {"electron_mass_mₑ": 1.7, "electron_masses_by_direction_mₑ": {"along b": 1.5, "at 20° from c": 1.6, "at 20° from the normal to the bc plane": 2.3}, "electron_density_of_states_mass_mₑ": 1.6, "effective_density_of_conduction_states_at_300_K_per_cm3": 4.9e+19, "conduction_bottom_at": "Γ", "distance_to_the_next_conduction_band_of_its_spin_eV": 0.7, "hole_mass_mₑ": 17, "hole_masses_by_direction_mₑ": {"at 4° from [101]": 6.9, "along b": 35, "at 2° from [10−1]": "over 50"}, "hole_density_of_states_mass_mₑ": 16, "effective_density_of_valence_states_at_300_K_per_cm3": 1.6e+21, "valence_top_at": "zone-boundary point k = (0, 1, 0.5)", "distance_to_the_next_valence_band_of_its_spin_eV": 2.34}, "structure": {"cell": {"a": 6.742, "b": 9.106, "c": 7.418, "beta": 112.99}, "sites": [["Na", "4e", 0, 0.3246, 0.25], ["Ta", "4a", 0, 0, 0], ["V", "4e", 0, 0.6767, 0.25], ["O", "4e", 0, 0.0672, 0.25], ["O", "8f", 0.0902, 0.2008, 0.6089], ["O", "8f", 0.1904, 0.4456, 0.9154]], "relaxed_in": "r²SCAN+U (U = 1 eV on V)", "starting_structure": "a calculated one from the Alexandria database"}, "ground_state": {"method": "r²SCAN+U", "program": "dft", "energy_above_hull_meV_per_atom": 62, "magnetic_order": "antiferromagnetic"}, "notes_on_the_results": {"notes": ["Holes, whose edge lies at the zone-boundary point k = (0, 1, 0.5): 6.91 mₑ at 4° from [101], 35.4 along b and 120 at 2° from [10−1], with a harmonic mean of 16.5. Their density-of-states mass, with all bands and valleys, is 16.3 mₑ. At the edge's own wavevector, the next band of its spin lies 2.55 eV lower. Among the states within 0.1 eV of the edge, that vertical distance falls to about 2.34 eV.", "The gap of these bands, 0.84 eV, is well under HSE06's, 2.29, but HSE06 can overstate the gaps of such compounds, so either may be the nearer."], "on_the_method": {"known_error": "We have no test on magnets or on bands as narrow as its holes', whose masses depend strongly on the functional and the U, and whose real carriers often hop as small polarons."}}, "run_times": {"this_property": ["r²SCAN+U single point with band energies, 5 runs (16 atoms, 192 k-points, spin-polarised): from 45 s (bands at 88 k-points) to 95 s (bands at 305 k-points) on 16 vCPUs (Intel Xeon), summing to 5.8 min.", "BoltzTraP2, band interpolation and Boltzmann transport (16 atoms, 4 bands, 399 irreducible k-points): 5 s on 4 vCPUs (Intel Xeon).", "Together these used 93 vCPU-minutes."]}}